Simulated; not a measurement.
{"formula": "Ca2Ti3O8", "space_group": "C2/m", "property": "surface energy and band edges", "of": {"face": "(1 1 0)", "termination": "O, with O at 0.38 Å and CaTi at 0.66 Å beneath it as cut"}, "method": {"name": "r²SCAN on a slab, with HSE06 for the band edges that are marked so", "program": "dft", "known_error": "In our tests on ten faces, ionisation energies were on average 0.4 eV off in HSE06 and 0.8 in r²SCAN, and up to 1.1 and 1.7 too low (MgO), and seven faces' affinities 0.3 and 0.4 eV off on average, and up to 0.9 and 1.2; the surface energy is untested."}, "notes": ["The band edges are the crystal's own, and leave out the face's states in the gap.", "The cut breaks 6.6 Ca–O (2.30 Å) and 6.6 Ti–O (1.90 Å) bonds per nm², for the two new faces together.", "The slab is bare and stoichiometric. A learned potential (PET-OMat) chose its cut and starting positions, from which r²SCAN relaxed it, with its middle held. A reconstruction may have been missed.", "The remaining notes are on the crystal's structure and ground state.", "In a wide-gap oxide of Ti, V, Nb, Ta, Mo or W, the gap in r²SCAN is typically 0 to 15% below the measured edge of absorption, by our tests."], "values": {"surface_energy_J_per_m2": 0.97, "ionisation_energy_eV": 6.43, "electron_affinity_eV": 3.19, "ionisation_energy_hse06_eV": 7.15, "electron_affinity_hse06_eV": 2.73, "gap_at_face_eV": 3.09, "filled_surface_states_above_valence_top_eV": 0.14, "tensile_surface_stress_averaged_over_directions_N_per_m": 0.5, "outer_atoms_move_out_from_slab_middle_A": {"O": -0.13}}, "structure": {"cell": {"a": 11.134, "b": 6.07, "c": 5.05, "beta": 110.51}, "sites": [["Ca", "4i", 0.2747, 0, 0.8382], ["Ti", "2a", 0, 0, 0], ["Ti", "4h", 0, 0.2662, 0.5], ["O", "4i", 0.0994, 0, 0.4054], ["O", "4i", 0.3965, 0, 0.548], ["O", "8j", 0.1037, 0.2201, 0.8933]], "relaxed_in": "r²SCAN", "starting_structure": "a calculated one from the Materials Project", "slab": {"atoms": 39, "thickness_A": 15.7, "surface_cell": {"a": 5.05, "b": 6.34, "gamma": 107.9}}}, "ground_state": {"method": "r²SCAN", "program": "dft", "energy_above_hull_meV_per_atom": 9, "magnetic_order": "none"}, "run_times": {"this_property": ["The learned potential PET-OMat, first guess at the structure, which DFT may not use (13 atoms): 10 s on 4 vCPUs (AMD EPYC).", "The learned potential PET-OMat, screening and relaxations of candidate slabs, 3 runs (at most 128 atoms): from 60 s (1 face) to 5.6 min (16 faces) on 16 vCPUs, summing to 7.7 min.", "r²SCAN relaxation in a fixed cell (52 atoms, 9 k-points, cell with vacuum, 6 steps): 23 s on 16 vCPUs (AMD EPYC).", "r²SCAN single point, 2 runs: 25 s (52 atoms, 9 k-points, cell with vacuum) and 31 s (13 atoms, 81 k-points) on 4 vCPUs (AMD EPYC).", "r²SCAN relaxation in a fixed cell, 5 runs (cell with vacuum): from 16 s (26 atoms, 12 k-points, 5 steps) to 58 s (78 atoms, 9 k-points, 5 steps) on 16 vCPUs (Intel Xeon), summing to 2.4 min.", "r²SCAN single point, 5 runs (cell with vacuum): from 15 s (26 atoms, 16 k-points) to 45 s (39 atoms, 16 k-points) on 16 vCPUs (Intel Xeon), summing to 2.5 min.", "r²SCAN single point, 5 runs: from 14 s (13 atoms, 80 k-points) to 61 s (26 atoms, 16 k-points, cell with vacuum) on 4 vCPUs (Intel Xeon), summing to 2.5 min.", "r²SCAN single point with band energies, 3 runs (cell with vacuum): from 35 s (39 atoms, 16 k-points, bands at 22 k-points) to 67 s (78 atoms, 9 k-points, bands at 20 k-points) on 16 vCPUs (Intel Xeon), summing to 2.6 min.", "r²SCAN single point with band energies, 2 runs (13 atoms, bands at 1 k-point): 6 s (32 k-points) and 7 s (48 k-points) on 4 vCPUs (Intel Xeon).", "HSE06 single point with band energies (13 atoms, 32 k-points, bands at 7 k-points): 22 s on 16 vCPUs (Intel Xeon).", "HSE06 single point, 3 runs (cell with vacuum): from 22 s (26 atoms, 6 k-points) to 1.7 min (52 atoms, 4 k-points) on 16 vCPUs (Intel Xeon), summing to 2.8 min.", "Together these used 5.3 vCPU-hours.", "These runs were for 3 cuts of its faces together."]}}